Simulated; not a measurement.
{"step": "Ge• + H₂ → Ge–H + H", "site": "a dangling bond on Ge, backed by two Si and one Ge", "place": "0.5 Å into the Si₀.₅Ge₀.₅ from interface 2, relaxed Si₀.₅Ge₀.₅(001) under SiO₂", "stack": "SiO₂ on relaxed Si₀.₅Ge₀.₅(001)", "series": ["a molecule that passivates one dangling bond and frees an H atom (at H109, a dangling bond on Ge, backed by two Si and one Ge) in a stack of SiO₂ on relaxed Si₀.₅Ge₀.₅(001), by the molecule", "the step X• + H₂ → X–H + H (X is the site's own atom), at the dangling bonds in a stack of SiO₂ on relaxed Si₀.₅Ge₀.₅(001)", "X• + H₂ → X–H + H (X is the site's own atom), at the dangling bond that H109 leaves in a stack of SiO₂ on relaxed Si₀.₇₅Ge₀.₂₅(001), and in stacks of the same bonding, by the channel's share of Ge"], "model": "The clean cell has 212 atoms and is 11.1 × 11.1 Å in the plane. It repeats 18 Å of Si₀.₅Ge₀.₅ and 12 Å of amorphous SiO₂, with no vacuum. In the plane the Si₀.₅Ge₀.₅ has r²SCAN's lattice constant (a = 5.550 Å). The alloy is ordered, but its atoms that bond to the film's anions are all Si, and those that bear H are Ge. Its band edges are those of a 16-atom cell, which in r²SCAN lay within 0.06 eV (about 10% of the gap) of the mean of six random 64-atom ones. The film is one small, fully bonded network of about 2.2 g/cm³, which stands in for the glass. The channel's atoms with one, two and three bonds to O number 5, 2 and 1 at interface 1, and 4, 3 and 2 at interface 2. The cell is one of 48 networks that were annealed by switching bonds under a model of springs, with four H atoms on chosen sorts of site. The learned potential PET-MAD relaxed the lowest, and r²SCAN chose among eight for a low energy, a clean gap, a small field in the channel and a usual density. The cell was aged until 47 anneals and pushes with PET-MAD proposed nothing that r²SCAN put 0.01 eV lower. r²SCAN then relaxed its atoms and its period. A real interface has many local structures, and this is only one.", "method": "Plane-wave PAW DFT in our DFT code, with waves that fade out about a cutoff of 510 eV and end at 561, the one k-point (¼, ¼, ¼) and 0.01 eV of Gaussian smearing. A model of springs sketched routes for this step, with its possible partners and the sides from which they meet. A learned potential followed those, and proposed 4 routes. The meta-GGA r²SCAN took a single point at each one's top, and relaxed the ends of each, with all atoms free in a fixed lattice. It ran a climbing-image nudged elastic band of five inner images on 2 of them, and the one with about the lowest top is given, with a preference for the named bonds and for low ends. The screened hybrid HSE06 then relaxed that route's ends and band again. The values in the double range-separated hybrid HISS and the long-range corrected hybrid LC-ωPBE are single points on HSE06's structures. The values in r²SCAN+rVV10 and the GGA RPBE are single points on r²SCAN's structures. The periodic images of each stage's fitted dipole are removed by this study's own model of layered dielectrics. Every functional's start, top and end were solved with a search for lower electronic states. This is one step at one site of one model, and another mechanism can be lower. The energies have no vibrations, tunnelling or temperature.", "known_errors": "Against 10 measured activation energies of H₂'s reaction with dangling bonds and of the H's loss, with zero-point terms, HSE06 was 0.35 eV off on average (16% of their size). That missed our marks, but beat predicting no change between like cases. The others' mean misses were: HISS 0.36 eV (17%), r²SCAN 0.39 eV (18%). At the Si and Ge of a channel, its barriers counted from H₂ in the gas were on average 0.33 eV too low (21%), and its energies to free an H atom 0.48 eV too high (18%). Some of the measured barriers count from H₂ dissolved in the oxide, which could move that first error by 0.1 eV (6%) either way. Those are all in Si, SiGe, SiC or SiO₂, and no other material's, passivant's or step's energy was checked. In 162 cases drawn at random, a wider search from another seed found a top over 0.1 eV lower in r²SCAN for 11, by up to 1.05 eV (65% of its barrier). In 124 cases, VASP's r²SCAN barrier on the same structures differed by 0.01 eV on average (0.9%). A site alone was relaxed once from the clean stack's structure, with no search for lower forms. ", "notes": ["In HSE06 and r²SCAN the H that is given off ends bonded to Si10, and not as a free atom.", "In r²SCAN another route's start, with the reactants placed otherwise, lies 0.71 eV under this one's, so the barrier from there is that much higher."], "conventions": "The reaction energy is the end's less the start's. Each is this route's own local minimum, with the reactants or the products side by side, and their lowest form can lie well under it. Atoms keep their numbers in the clean stack, but for added ones and the site's own H, which follow those, and z runs across the layers. Each near atom is given in one periodic image, so a bond may cross the cell's edge. An IAO charge is an atom's charge in our DFT code's intrinsic atomic orbitals.", "bonds_in_HSE06": {"broken": ["Si10–Si19", "H213–H214"], "formed": ["Ge3–H213", "Si10–H214"]}, "barrier_eV": {"HSE06": 0.32, "HISS": 0.44, "LC-ωPBE": 0.57, "r²SCAN": 0.22, "r²SCAN+rVV10": 0.22, "RPBE": 0.2}, "reverse_barrier_eV": {"HSE06": 1.02, "HISS": 1.25, "LC-ωPBE": 1.48, "r²SCAN": 0.93, "r²SCAN+rVV10": 0.92, "RPBE": 0.75}, "reaction_energy_eV": {"HSE06": -0.69, "HISS": -0.81, "LC-ωPBE": -0.91, "r²SCAN": -0.71, "r²SCAN+rVV10": -0.7, "RPBE": -0.55}, "eV over the neutral dangling bond alone and H₂ in the gas": {"start": {"HSE06": 0.74, "HISS": 0.75, "LC-ωPBE": 0.79, "r²SCAN": 0.71, "r²SCAN+rVV10": 0.62, "RPBE": 0.99}, "top": {"HSE06": 1.07, "HISS": 1.18, "LC-ωPBE": 1.36, "r²SCAN": 0.93, "r²SCAN+rVV10": 0.84, "RPBE": 1.2}, "end": {"HSE06": 0.05, "HISS": -0.07, "LC-ωPBE": -0.13, "r²SCAN": 0.01, "r²SCAN+rVV10": -0.08, "RPBE": 0.45}}, "eV over the neutral passivated site alone and a free H atom": {"start": {"HSE06": -0.5, "HISS": -0.42, "LC-ωPBE": -0.31, "r²SCAN": -0.63, "r²SCAN+rVV10": -0.69, "RPBE": -0.51}, "top": {"HSE06": -0.18, "HISS": 0.02, "LC-ωPBE": 0.26, "r²SCAN": -0.41, "r²SCAN+rVV10": -0.47, "RPBE": -0.31}, "end": {"HSE06": -1.19, "HISS": -1.23, "LC-ωPBE": -1.22, "r²SCAN": -1.34, "r²SCAN+rVV10": -1.39, "RPBE": -1.06}}, "reaction_energy_between_the_separated_parts_eV": {"HSE06": 1.24, "HISS": 1.16, "LC-ωPBE": 1.09, "r²SCAN": 1.35, "r²SCAN+rVV10": 1.31, "RPBE": 1.5}, "agreement_of_the_functionals": {"spread_of_the_barrier": "0.37 eV, or 116% of HSE06's barrier", "all_give_the_reaction_energy_one_sign": true}, "paths": {"HSE06": {"distance_along_it_angstrom": [0.0, 0.74, 1.03, 1.59, 2.54, 3.05, 3.12], "uncorrected_energy_eV": [0.0, 0.1, 0.17, 0.32, -0.6, -0.69, -0.69], "lengths_angstrom": {"Ge3–H213": [2.21, 2.08, 2.02, 1.78, 1.52, 1.53, 1.53], "Si10–Si19": [2.45, 2.47, 2.49, 2.54, 2.99, 3.15, 3.15], "Si10–H214": [2.57, 2.35, 2.24, 1.86, 1.5, 1.49, 1.49], "H213–H214": [0.76, 0.77, 0.78, 0.94, 2.08, 2.47, 2.48]}}, "r²SCAN": {"distance_along_it_angstrom": [0.0, 0.46, 1.03, 1.48, 2.0, 2.59, 3.09], "uncorrected_energy_eV": [0.0, 0.03, 0.14, 0.22, -0.26, -0.66, -0.71], "lengths_angstrom": {"Ge3–H213": [2.17, 2.09, 1.98, 1.8, 1.55, 1.53, 1.53], "Si10–Si19": [2.45, 2.47, 2.49, 2.54, 2.73, 3.04, 3.15], "Si10–H214": [2.57, 2.41, 2.18, 1.89, 1.54, 1.5, 1.49], "H213–H214": [0.76, 0.77, 0.8, 0.91, 1.54, 2.18, 2.48]}}}, "hydrogen's_vibrations_in_r²SCAN": {"moving_atoms_with_all_others_held": ["H213", "H214"], "harmonic_modes_per_cm": {"start": [420, 429, 508, 589, 632, 3848], "top": [278, 525, 829, 980, 990, 1521], "end": [549, 568, 626, 744, 2077, 2110], "H₂ in the gas": [4437]}, "note": "The top's unstable mode needs atoms that are held here, so it isn't among these, and the top's zero-point term keeps a mode too many.", "zero_point_energy_to_add_eV": {"barrier": {"H": -0.081, "D": -0.057}, "top_over_H₂_in_the_gas": {"H": 0.04, "D": 0.03}, "reverse_barrier": {"H": -0.096, "D": -0.068}, "reaction_energy": {"H": 0.015, "D": 0.011}}}, "rates": {"about": "Estimates as (kT/h) exp(−barrier/kT), with any zero-point term above, and with no entropy or tunnelling. They are for atoms that already lie as at that end, so the supply of a reactant isn't in them. A barrier under 0.15 eV has none, nor has a path with no top between its ends, or an end that is held or that lies over a dip. The isotope ratio is from the harmonic partition functions of the modes above. An error of 0.1 eV is a factor of 18 at 125 °C, and of 6 at 400 °C.", "forward at 125 °C": {"log10_per_second": {"HSE06": 9.9, "HISS": 8.4, "LC-ωPBE": 6.7}, "spread_in_decades": 3.2, "rate_over_that_with_D_for_every_moving_H": 2.3}, "forward at 400 °C": {"log10_per_second": {"HSE06": 11.4, "HISS": 10.5, "LC-ωPBE": 9.5}, "spread_in_decades": 1.9, "rate_over_that_with_D_for_every_moving_H": 1.7}, "reverse at 125 °C": {"log10_per_second": {"HSE06": 1.2, "HISS": -1.7, "LC-ωPBE": -4.6, "r²SCAN": 2.4, "r²SCAN+rVV10": 2.5, "RPBE": 4.6}, "spread_in_decades": 9.2, "rate_over_that_with_D_for_every_moving_H": 2.1}, "reverse at 400 °C": {"log10_per_second": {"HSE06": 6.2, "HISS": 4.5, "LC-ωPBE": 2.8, "r²SCAN": 6.9, "r²SCAN+rVV10": 7.0, "RPBE": 8.3}, "spread_in_decades": 5.5, "rate_over_that_with_D_for_every_moving_H": 1.4}}, "electrons_in_HSE06": {"gap of Si₀.₅Ge₀.₅, eV": 0.93, "start": {"iao_charges": {"H213": 0.04, "H214": -0.03, "Ge3": -0.09}, "hirshfeld_spins": {"Ge3": 0.54}, "localised orbitals over the valence edge of Si₀.₅Ge₀.₅": [{"eV": 0.78, "spin": "down", "filling": 0.0, "largest_shares": {"Ge3": 0.35, "H213": 0.09, "Si12": 0.07}}]}, "top": {"iao_charges": {"H213": 0.01, "H214": -0.04, "Ge3": -0.04}, "hirshfeld_spins": {"Ge3": 0.26, "Si19": 0.13, "H214": 0.1, "Si10": 0.07}, "localised orbitals over the valence edge of Si₀.₅Ge₀.₅": [{"eV": -0.4, "spin": "up", "filling": 1.0, "largest_shares": {"Ge3": 0.12, "Si19": 0.1, "H214": 0.08, "H213": 0.06}}, {"eV": 0.51, "spin": "down", "filling": 0.0, "largest_shares": {"Ge3": 0.15, "H214": 0.12, "Si19": 0.12, "H213": 0.08}}]}, "end": {"iao_charges": {"H213": -0.04, "H214": -0.12, "Ge3": -0.02}, "hirshfeld_spins": {"Si19": 0.44, "Si10": 0.09}, "localised orbitals over the valence edge of Si₀.₅Ge₀.₅": [{"eV": 0.82, "spin": "down", "filling": 0.0, "largest_shares": {"Si19": 0.32, "H214": 0.07, "Si10": 0.05, "Ge25": 0.05}}]}}, "ends_in_HSE06": {"start": [{"atom": "H213", "bonds_angstrom": {"H214": 0.763}}, {"atom": "H214", "bonds_angstrom": {"H213": 0.763}}, {"atom": "Ge3", "bonds_angstrom": {"Si108": 2.345, "Si12": 2.417, "Ge11": 2.474}, "bond_angles_degrees": [98.7, 107.4, 118.7]}], "end": [{"atom": "H213", "bonds_angstrom": {"Ge3": 1.527}}, {"atom": "H214", "bonds_angstrom": {"Si10": 1.495}}, {"atom": "Ge3", "bonds_angstrom": {"H213": 1.527, "Si108": 2.338, "Si12": 2.4, "Ge11": 2.481}, "bond_angles_degrees": [97.0, 107.5, 107.9, 108.8, 115.0, 119.3]}]}, "near_atoms_in_HSE06_angstrom": {"start": {"H214": [0.61, -0.56, 0.62], "H213": [0.4, -0.77, -0.09], "Si10": [0.02, 1.94, 0.52], "O110": [0.86, 1.5, -0.85], "Si19": [-1.16, 0.4, 2.01], "Ge3": [-1.06, -2.26, -0.81], "O111": [2.69, -0.32, -0.87], "Ge11": [-2.59, -0.97, 0.65], "Si4": [2.31, 1.13, -1.5], "Si15": [3.18, -1.22, 0.42], "Ge20": [1.57, -2.37, 1.96], "Si1": [-1.75, 3.06, -0.5], "Si28": [0.17, -0.99, 3.4], "O200": [-2.14, -0.01, -3.09], "Si12": [0.16, -3.79, 0.61], "Ge18": [1.43, 3.18, 2.01], "O191": [2.26, 0.98, -3.14], "O177": [0.15, 0.13, -4.36], "Si108": [-2.65, -3.13, -2.3], "Si136": [-3.71, -0.46, -3.1], "O172": [-3.67, -2.06, -2.97], "Si2": [1.99, -4.74, -0.57], "O163": [-3.45, -3.98, -1.19], "O211": [-2.22, -4.14, -3.49]}, "top, those over 0.1 Å from the start": {"H214": [0.0, 0.0, 0.0], "H213": [-0.08, -0.73, -0.59], "Si10": [0.07, 1.82, 0.38], "O110": [0.98, 1.78, -1.05], "Ge3": [-1.04, -2.22, -0.7], "O111": [2.57, -0.25, -0.82], "Si4": [2.4, 1.19, -1.57], "O191": [2.39, 0.97, -3.2], "O163": [-3.32, -3.97, -1.13]}, "end, those over 0.1 Å from the start": {"H214": [0.18, 0.51, 0.5], "H213": [0.06, -1.22, -1.29], "Si10": [0.27, 1.96, 0.16], "O110": [1.1, 1.98, -1.29], "Si19": [-1.39, 0.31, 2.28], "Ge3": [-0.97, -2.21, -0.76], "O111": [2.54, -0.16, -0.82], "Si4": [2.5, 1.25, -1.67], "Si15": [3.09, -1.13, 0.39], "O191": [2.53, 0.96, -3.28], "O177": [0.23, 0.25, -4.3], "Si108": [-2.55, -3.12, -2.22], "O172": [-3.61, -2.06, -2.86], "O163": [-3.3, -3.98, -1.08]}}, "other_routes_in_r²SCAN": ["Its top lies 0.04 eV over the given one's."], "run_times": ["r²SCAN relaxation in our DFT code (212 atoms): 49 s on 16 vCPUs (AMD EPYC).", "r²SCAN single point with a search for lower states in our DFT code, 5 runs (211 to 213 atoms): 142 to 364 s each on 16 vCPUs (AMD EPYC, Intel Xeon).", "sketches of the reaction's routes from a model of springs: 5 s on 2 vCPUs (AMD EPYC).", "searches for saddles and their ends with a learned potential, and not DFT (213 atoms): 40 s on one shared H100.", "r²SCAN single point in our DFT code, 4 runs (213 atoms): 67 to 158 s each on 16 vCPUs (AMD EPYC, Intel Xeon).", "r²SCAN relaxation of a reaction's end in our DFT code, 9 runs (211 to 213 atoms): 121 to 267 s each on 16 vCPUs (AMD EPYC, Intel Xeon).", "r²SCAN elastic band in our DFT code, 2 runs (213 atoms): 717 to 985 s each on 32 vCPUs (AMD EPYC).", "HSE06 relaxation in our DFT code (212 atoms): 384 s on 16 vCPUs (AMD EPYC).", "HSE06 single point with a search for lower states in our DFT code (212 atoms): 36 s on one H100.", "HSE06 relaxation of a reaction's end in our DFT code, 3 runs (211 to 213 atoms): 18 to 24 s each on one H200.", "HSE06 elastic band in our DFT code (213 atoms): 169 s on one H200.", "HSE06 single point with a search for lower states in our DFT code, 4 runs (211 to 213 atoms): 31 to 46 s each on one H200.", "HISS single point with a search for lower states in our DFT code, 5 runs (211 to 213 atoms): 45 to 63 s each on one H200.", "RPBE single point with a search for lower states in our DFT code, 5 runs (211 to 213 atoms): 111 to 286 s each on 16 vCPUs (AMD EPYC, Intel Xeon).", "r²SCAN+rVV10 single point with a search for lower states in our DFT code, 5 runs (211 to 213 atoms): 106 to 377 s each on 16 vCPUs (AMD EPYC, Intel Xeon).", "LC-ωPBE single point with a search for lower states in our DFT code, 5 runs (211 to 213 atoms): 68 to 97 s each on one H200.", "r²SCAN displacements of hydrogen in our DFT code, 3 runs (213 atoms): 530 to 632 s each on 16 vCPUs (AMD EPYC, Intel Xeon)."]}